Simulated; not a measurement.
{"formula": "Ti8Sn2C3N3", "space_group": "P-3m1", "property": "orbital make-up of the electronic states", "method": {"name": "r²SCAN, with Löwdin's projections of the states", "program": "our DFT code", "known_error": "In our tests on 61 crystals, our DFT code and VASP agreed within 0.05 eV on a centre and 1 point on a share nine times in ten, but another choice of orbitals often changes a share by 10 to 60% of itself, and typically moves a centre by 0.1 eV, or by 0.3 for an early metal's d and 0.7 for a metal's p."}, "notes": ["Our DFT code projects the states on free atoms' orbitals, made orthogonal by Löwdin's method, and our own script averages over energy, so counts and shares are approximate.", "A shell's centre is the mean energy of the middle 80% of its filled states, over all its element's atoms, and its marks are the means around their 10% and 90% points. Its count includes its share of the bonds, so a formally empty shell has one too.", "What a shell has below the lowest energy that is counted, as in the 2s bands of N, O and F, is left out, so its count can be short.", "Energies are from the Fermi level, and states are counted down to −12 eV, or −17 for Sn 5s. A shell may have gaps between its marks, so its centre is a mean and needn't be a level. Weight in a distant band can pull a mark far out, and the centre too.", "Densities of states are of both spins, and are converged to about 5%, except beside narrow peaks and in dips. Those at the Fermi level are averaged over about 0.1 eV, so beside a steep edge they take in its tail.", "The rest of the states lies in shells that aren't named, such as most elements' outer s, or in no orbital, as between the atoms. Most metals' empty p shells aren't projected on, so their neighbours' counts and shares take in part of that weight.", "These states are calculated without spin–orbit coupling, which would split Sn 5p."], "values": {"filled_shells": {"Ti 3d": {"electrons_per_atom": 2.7, "centre_eV": -3.19, "lower_mark_eV": -7.0, "upper_mark_eV": -0.6}, "Sn 5s": {"electrons_per_atom": 1.4, "centre_eV": -8.1, "lower_mark_eV": -11.4, "upper_mark_eV": -3.4}, "Sn 5p": {"electrons_per_atom": 2.8, "centre_eV": -4.06, "lower_mark_eV": -8.9, "upper_mark_eV": -1.8}, "C 2p": {"electrons_per_atom": 3.3, "centre_eV": -3.55, "lower_mark_eV": -5.2, "upper_mark_eV": -2.2}, "N 2p": {"electrons_per_atom": 4.2, "centre_eV": -5.56, "lower_mark_eV": -7.0, "upper_mark_eV": -4.0}}, "states_at_the_fermi_level_per_eV_per_atom": 0.34, "mean_states_per_eV_per_atom_in_ranges_from_the_fermi_level": {"−1.5 to 0 eV": 0.27, "−0.3 to 0 eV": 0.27, "0 to 0.3 eV": 0.45, "0 to 1.5 eV": 0.68}, "shares_at_the_fermi_level_percent": {"Ti 3d": 84, "Sn 5p": 5, "N 2p": 5, "C 2p": 3, "Sn 5s": 1, "the rest": 3}, "states_at_the_fermi_level_per_eV_per_atom_of_its_element": {"Ti 3d": 0.58, "Sn 5s": 0.026, "Sn 5p": 0.14, "C 2p": 0.048, "N 2p": 0.085}}, "structure": {"cell": {"a": 3.082, "c": 23.589}, "sites": [["Ti", "2c", 0, 0, 0.1526], ["Ti", "2c", 0, 0, 0.3507], ["Ti", "2d", "1/3", "2/3", 0.0508], ["Ti", "2d", "1/3", "2/3", 0.4476], ["Sn", "2d", "1/3", "2/3", 0.2518], ["C", "1a", 0, 0, 0], ["C", "2d", "1/3", "2/3", 0.8925], ["N", "1b", 0, 0, 0.5], ["N", "2d", "1/3", "2/3", 0.6023]], "relaxed_in": "r²SCAN", "starting_structure": "a calculated one from the Open Quantum Materials Database"}, "ground_state": {"method": "r²SCAN", "program": "our DFT code", "energy_above_hull_meV_per_atom": 39, "magnetic_order": "none"}, "notes_on_the_results": {"notes": ["Within 1.5 eV of the Fermi level the density of states, per eV and atom and averaged over about 0.1 eV, is highest (0.94) at +1.35 eV. Within 1.5 eV of the Fermi level it is lowest (0.19) at −1.35 eV."]}, "run_times": {"this_property": ["Our DFT code, r²SCAN single point with density of states (16 atoms, 507 k-points, 1,728-point k-mesh for the density of states): 19 s on 16 vCPUs (AMD EPYC)."]}}